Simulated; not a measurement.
{"formula": "MgHF3", "space_group": "P2_1/m", "property": "effective masses", "method": {"name": "r²SCAN+rVV10 without spin–orbit coupling or phonons, as the bare bands' conductivity masses, averaged over each edge's carriers at 300 K", "program": "The DFT code and BoltzTraP2 26.3.1", "known_error": "We have no test on bands as narrow as its holes', whose masses depend strongly on the functional, and whose real carriers often hop as small polarons, while in our tests the electrons' masses of 12 semiconductors were 8% off HSE06's."}, "notes": ["The layers lie in the bc plane.", "A carrier's mass is the harmonic mean over directions.", "The distance to the next band is the least at one k-point, among the states within 0.1 eV of the edge.", "Values are capped at 50 mₑ. A heavier mass is only rough, and the interpolation's noise can make it far too light.", "The remaining notes are on the crystal's structure and ground state.", "The gap of a halide in r²SCAN+rVV10 is typically 25 to 35% too narrow, by our tests."], "structure": {"cell": {"a": 4.725, "b": 3.061, "c": 7.002, "beta": 83.26}, "sites": [["Mg", "2e", 0.0638, 0.25, 0.1793], ["H", "2e", 0.2699, 0.25, 0.4993], ["F", "2e", 0.1195, 0.25, 0.6712], ["F", "2e", 0.3583, 0.25, 0.3603], ["F", "2e", 0.785, 0.25, 0.9827]], "relaxed_in": "r²SCAN+rVV10", "starting_structure": "a calculated one from the Alexandria database"}, "values": {"electron_mass_mₑ": 0.56, "electron_masses_by_direction_mₑ": {"at 5° from the normal to the ab plane": 0.53, "along b": 0.56, "at 5° from a": 0.6}, "electron_mass_within_layers_mₑ": 0.55, "electron_density_of_states_mass_mₑ": 0.56, "effective_density_of_conduction_states_at_300_K_per_cm3": 1.1e+19, "conduction_bottom_at": "Γ", "distance_to_the_next_conduction_band_eV": 3.1, "hole_mass_mₑ": 4.7, "hole_masses_by_direction_mₑ": {"along a": 1.9, "along b": 9.0, "normal to the ab plane": "over 50"}, "hole_mass_within_layers_mₑ": 16, "hole_density_of_states_mass_mₑ": 8.8, "effective_density_of_valence_states_at_300_K_per_cm3": 6.5e+20, "valence_top_at": "Γ", "distance_to_the_next_valence_band_eV": 0.35}, "ground_state": {"method": "r²SCAN+rVV10", "program": "dft", "energy_above_hull_meV_per_atom": 54, "magnetic_order": "none"}, "notes_on_the_results": {"notes": ["Holes, whose edge lies at Γ: 1.92 mₑ along a, 9.01 along b and 87 normal to the ab plane, with a harmonic mean of 4.66. Within the layers the mass runs from 9.01 mₑ along b to 61 along c, with a harmonic mean of 15.7, or 15.3 with the heavier counted as 50. Their density-of-states mass, with all bands and valleys, is 8.80 mₑ. At the edge's own wavevector, the next band lies 0.48 eV lower. Among the states within 0.1 eV of the edge, that vertical distance falls to about 0.35 eV."]}, "run_times": {"this_property": ["r²SCAN+rVV10 single point with band energies, 5 runs (10 atoms, 96 k-points): from 4 s (bands at 144 k-points) to 9 s (bands at 259 k-points) on 16 vCPUs (Intel Xeon), summing to 25 s.", "BoltzTraP2, band interpolation and Boltzmann transport (10 atoms, 3 bands, 662 irreducible k-points): 10 s on 4 vCPUs (Intel Xeon).", "Together these used 7.3 vCPU-minutes."]}}